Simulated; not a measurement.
{"formula": "VMnCo4Si2", "space_group": "R-3m", "property": "band gap", "method": {"name": "HSE06, without phonons or spin–orbit coupling", "program": "dft", "known_error": "In our tests HSE06 and r²SCAN disagreed on which magnets are half-metals, as on Co₂MnSi and Co₂FeSi, and we have no test of one spin's gap against measurement."}, "notes": ["HSE06 exaggerates a metal's splitting of the spins, and can make a half-metal of one that really has no such gap, or no moments.", "The remaining notes are on the crystal's structure and ground state.", "r²SCAN puts the magnetic metals Cr, Fe and Co too low in energy beside many of their compounds, so one that has been made can seem unstable, most of all where that element is among its competing phases.", "r²SCAN can give a metal moments that are too large, or that the real one lacks, and can choose the wrong order."], "values": {"band_gap_eV": 0.0, "gap_of_one_spin_eV": 1.62}, "structure": {"cell": {"a": 3.973, "c": 19.433}, "sites": [["V", "3a", 0, 0, 0], ["Mn", "3b", 0, 0, 0.5], ["Co", "6c", 0, 0, 0.1239], ["Co", "6c", 0, 0, 0.3742], ["Si", "6c", 0, 0, 0.2491]], "relaxed_in": "r²SCAN", "starting_structure": "a calculated one from the Materials Project"}, "ground_state": {"method": "r²SCAN", "program": "dft", "energy_above_hull_meV_per_atom": 8, "band_gap_eV": 0.0, "magnetic_order": "ferromagnetic"}, "notes_on_the_results": {"notes": ["It is a half-metal in HSE06: the minority spin has a gap of 1.62 eV, with the Fermi level about 0.8 eV above the gap's lower edge.", "In r²SCAN it is a half-metal too.", "The remaining notes are on the crystal's structure and ground state.", "The crystal lies 8 meV per atom above another structure of this formula, one from our own calculations in space group P4/mmm."]}, "run_times": {"this_property": ["HSE06 single point with band energies (8 atoms, 196 k-points, bands at 8 k-points, spin-polarised): 29 s on 16 vCPUs (AMD EPYC).", "HSE06 single point (8 atoms, 196 k-points, spin-polarised): 23 s on 16 vCPUs (AMD EPYC).", "Together these used 14 vCPU-minutes."]}}